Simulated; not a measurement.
{"material": "amorphous Sn₄₀Ga₃₃Zn₂₇ oxide", "family": "amorphous oxide semiconductors", "design": {"base": "Sn", "second": "Zn", "second_percent": 27, "third": "Ga", "third_percent": 33, "fourth": null, "fourth_percent": 0}, "nominal_atomic_percent": {"Ga": 12.87, "O": 61.01, "Sn": 15.59, "Zn": 10.53}, "method": "One cell of this glass, which learned potentials quenched from the melt and DFT then relaxed. One cell's values scatter about the glass's. Springs kept the hot anions from pairing. So fast a quench leaves more disorder than a real glass has, and the composition may really crystallise or unmix. VASP then calculated the cells in r²SCAN+rVV10 at one k-point, without spin. A cell counts as relaxed if no force is over 0.15 eV/Å. A learned potential proposes how the ions follow a strain or a field, and directions in which it slides are pinned. That can leave one cell's modulus a fifth too high. The moduli are Voigt's averages, an upper bound. Neighbours are counted within 1.32 times the cation's usual distance to its three nearest anions, and their means are over the cations. The mean bond length averages each kind of bond's median. The formation energy is from the elements' crystals and molecules, whose runs had their own cutoff and k-meshes, with no correction. The electrons' responses are plain r²SCAN's. ε∞ is from our DFT code, by perturbation theory on a 3×3×3 mesh, with the cells as VASP had relaxed them. The ions' part of κ is VASP's, with Born charges from a finite field at one k-point. The spectrum is VASP's, of independent electrons on a 3×3×3 mesh, with the empty bands raised by HSE06's shift. Tauc's line is fitted where α is 30,000 to 200,000 per cm, and no gap is given where it ends well below the cells' lowest transitions. The index is at 633 nm, from our DFT code's ε∞, with that spectrum's dispersion.", "check_against_measurements": {"summary": "Against measurements on dense films and bulk glasses of oxides and oxynitrides, this method's mean error, and its root-mean-square error in a change, were: density 1% low and 5% (45 cases); Young's modulus 18% low and 21% (29 cases); index 1% high and 3% (34 cases); dielectric constant κ 3% low and 37% (76 cases); Tauc gap 13% low and 23% (31 cases, and 1 with no value). Over amorphous materials of all sorts, they were 1% high and 2% for 50 bond lengths, and 1% high and 13% for 53 coordination numbers. No formation energy or thermal conductivity was compared. Those cases had ε∞ from VASP's finite field at one k-point, so the index and κ with our DFT code's ε∞ haven't been compared with measurements.", "properties": {"density": {"bar": "met", "least_change_taken_as_resolved": "12%"}, "Young's modulus": {"bar": "missed, with an error in a change of 21% (23% among films), against a bar of 11% and 64% for predicting no change", "least_change_taken_as_resolved": "26%"}, "refractive index": {"bar": "missed, with an error in a change of 4.1% among films, against a bar of 3.5% and 19% for predicting no change", "least_change_taken_as_resolved": "7%"}, "dielectric constant κ": {"bar": "missed, with an error in a change of 37% (45% among films), against a bar of 15% and 90% for predicting no change", "least_change_taken_as_resolved": "57%"}, "mean bond length": {"bar": "missed, with an error in a change of 2.7% among films, against a bar of 2% and 22% for predicting no change", "least_change_taken_as_resolved": "4%"}, "mean coordination number": {"bar": "missed, with an error in a change of 13% (15% among films), against a bar of 10% and 69% for predicting no change", "least_change_taken_as_resolved": "17%"}}}, "atoms_in_the_cell": {"Ga": 12, "O": 61, "Sn": 16, "Zn": 11}, "density_g_per_cm3": 6.05, "youngs_modulus_gpa": 119.42, "mean_coordination": 4.949, "mean_bond_length_angstrom": 1.999, "formation_energy_ev_per_atom": -1.787, "static_dielectric_constant": 13.534, "refractive_index": 2.081, "bulk_modulus_gpa": 106.325, "shear_modulus_gpa": 45.483, "electronic_dielectric_constant": 4.131, "hse06_gap_between_levels_at_gamma_ev": 2.642, "failures": [], "structure_from_the_learned_potential": {"cubic_cell_side_angstrom": 10.697, "positions_angstrom": {"Ga": [[2.217, 9.834, 3.434], [7.051, 5.55, 6.745], [3.386, 1.292, 7.928], [4.243, 1.116, 3.772], [8.553, 6.152, 3.754], [5.174, 7.517, 7.79], [1.661, 1.713, 2.194], [9.269, 4.447, 9.646], [10.403, 4.295, 1.92], [7.389, 4.106, 1.21], [2.364, 3.223, 5.455], [7.838, 0.682, 5.35]], "O": [[6.817, 9.745, 5.529], [1.73, 5.501, 8.577], [0.655, 2.725, 5.032], [1.436, 10.071, 8.28], [3.604, 6.312, 0.486], [7.019, 6.946, 7.93], [4.769, 2.63, 7.669], [0.575, 5.387, 5.565], [4.085, 9.916, 3.935], [2.871, 5.286, 3.591], [9.356, 10.479, 4.904], [5.826, 1.332, 10.084], [6.161, 1.411, 4.381], [1.884, 10.653, 1.631], [5.274, 7.564, 5.83], [4.029, 2.584, 4.939], [3.92, 9.259, 0.361], [4.872, 7.27, 3.133], [3.335, 7.913, 8.028], [7.925, 2.354, 1.487], [7.259, 5.179, 2.766], [9.254, 7.8, 0.77], [8.511, 5.692, 5.616], [2.753, 3.025, 1.579], [9.542, 6.185, 9.034], [10.251, 1.147, 7.171], [4.818, 5.716, 8.352], [3.276, 0.925, 9.778], [8.266, 2.546, 5.132], [7.121, 3.755, 7.239], [10.009, 4.162, 7.474], [0.03, 2.477, 1.91], [10.374, 3.0, 9.946], [5.78, 4.933, 5.406], [6.808, 1.164, 6.99], [2.598, 7.437, 5.237], [2.167, 2.644, 7.418], [4.833, 1.277, 1.982], [5.531, 4.016, 0.98], [1.387, 8.209, 10.412], [0.929, 5.696, 1.895], [7.507, 3.831, 9.809], [7.285, 9.272, 0.058], [9.107, 4.85, 0.786], [10.102, 7.402, 3.827], [2.294, 1.091, 3.798], [9.323, 0.061, 1.906], [6.691, 6.604, 0.064], [1.866, 8.12, 2.667], [7.559, 7.773, 3.28], [0.351, 7.949, 6.826], [8.505, 1.023, 9.428], [3.592, 3.808, 9.915], [1.263, 9.784, 5.106], [3.14, 4.778, 6.148], [8.944, 8.885, 8.404], [9.761, 4.675, 3.569], [5.682, 9.224, 8.524], [0.194, 0.317, 10.272], [6.569, 9.992, 2.558], [3.677, 10.583, 6.788]], "Sn": [[5.543, 10.044, 10.313], [4.164, 6.11, 4.916], [3.387, 4.336, 8.064], [5.932, 2.897, 5.794], [4.335, 2.448, 0.443], [0.177, 6.064, 7.443], [8.105, 7.585, 9.656], [8.27, 9.144, 1.874], [7.047, 2.261, 8.683], [1.227, 6.509, 3.948], [10.038, 10.452, 8.536], [2.234, 8.945, 6.723], [5.834, 8.827, 4.104], [9.702, 3.899, 5.43], [9.508, 1.515, 0.515], [2.03, 10.083, 10.371]], "Zn": [[2.815, 4.944, 1.592], [6.786, 1.248, 2.479], [6.31, 6.605, 1.947], [2.6, 6.957, 9.596], [3.561, 7.827, 1.682], [10.075, 8.751, 5.248], [0.342, 2.604, 8.181], [5.196, 5.403, 10.268], [0.256, 0.831, 5.32], [0.4, 7.477, 1.16], [5.605, 10.269, 6.909]]}}, "structure_relaxed_by_dft": {"cubic_cell_side_angstrom": 10.674, "positions_angstrom": {"Ga": [[2.216, 9.803, 3.43], [7.025, 5.557, 6.74], [3.376, 1.273, 7.907], [4.244, 1.106, 3.766], [8.532, 6.142, 3.755], [5.16, 7.51, 7.787], [1.646, 1.706, 2.207], [9.25, 4.447, 9.612], [10.385, 4.286, 1.905], [7.371, 4.094, 1.208], [2.363, 3.23, 5.416], [7.831, 0.676, 5.337]], "O": [[6.828, 9.7, 5.53], [1.716, 5.484, 8.554], [0.646, 2.732, 5.003], [1.446, 10.066, 8.252], [3.611, 6.3, 0.483], [7.009, 6.952, 7.933], [4.774, 2.62, 7.669], [0.579, 5.38, 5.563], [4.083, 9.877, 3.923], [2.858, 5.24, 3.595], [9.343, 10.469, 4.843], [5.804, 1.338, 10.054], [6.154, 1.394, 4.356], [1.871, 10.621, 1.638], [5.269, 7.54, 5.826], [4.041, 2.587, 4.929], [3.906, 9.232, 0.357], [4.851, 7.243, 3.137], [3.317, 7.885, 8.016], [7.904, 2.333, 1.469], [7.234, 5.149, 2.776], [9.235, 7.781, 0.775], [8.503, 5.697, 5.621], [2.745, 3.015, 1.594], [9.525, 6.197, 9.016], [10.228, 1.15, 7.13], [4.824, 5.686, 8.321], [3.249, 0.939, 9.768], [8.226, 2.558, 5.113], [7.116, 3.757, 7.227], [9.973, 4.153, 7.47], [0.017, 2.465, 1.914], [10.367, 3.003, 9.934], [5.778, 4.926, 5.383], [6.804, 1.161, 6.97], [2.594, 7.421, 5.221], [2.166, 2.637, 7.386], [4.812, 1.243, 1.956], [5.505, 3.999, 0.98], [1.37, 8.194, 10.381], [0.941, 5.684, 1.888], [7.476, 3.841, 9.792], [7.286, 9.27, 0.071], [9.085, 4.857, 0.781], [10.078, 7.394, 3.805], [2.292, 1.092, 3.816], [9.34, 0.045, 1.893], [6.664, 6.609, 0.071], [1.858, 8.091, 2.659], [7.533, 7.749, 3.286], [0.342, 7.95, 6.817], [8.487, 1.038, 9.392], [3.55, 3.809, 9.905], [1.257, 9.758, 5.093], [3.141, 4.778, 6.139], [8.905, 8.882, 8.375], [9.75, 4.67, 3.564], [5.651, 9.216, 8.534], [0.189, 0.307, 10.242], [6.554, 9.96, 2.557], [3.678, 10.547, 6.751]], "Sn": [[5.538, 10.035, 10.327], [4.155, 6.094, 4.902], [3.373, 4.319, 8.048], [5.939, 2.895, 5.771], [4.306, 2.438, 0.435], [0.166, 6.066, 7.429], [8.089, 7.585, 9.646], [8.265, 9.121, 1.893], [7.016, 2.268, 8.662], [1.221, 6.483, 3.936], [10.017, 10.435, 8.497], [2.232, 8.924, 6.705], [5.824, 8.795, 4.109], [9.674, 3.894, 5.423], [9.492, 1.506, 0.507], [2.024, 10.061, 10.351]], "Zn": [[2.819, 4.931, 1.581], [6.764, 1.238, 2.456], [6.283, 6.575, 1.95], [2.586, 6.929, 9.589], [3.555, 7.81, 1.679], [10.05, 8.742, 5.229], [0.351, 2.6, 8.166], [5.199, 5.388, 10.238], [0.278, 0.835, 5.284], [0.403, 7.469, 1.172], [5.609, 10.243, 6.903]]}}, "run_times": ["r²SCAN response to a field in our DFT code, 4 runs (100 to 103 atoms): 27 to 31 s each on one H100."]}